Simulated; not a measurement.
{"formula": "Pd3Se8", "space_group": "R-3", "property": "orbital make-up of the electronic states", "method": {"name": "r²SCAN, with Löwdin's projections of the states", "program": "our DFT code", "known_error": "In our tests on 61 crystals, our DFT code and VASP agreed within 0.05 eV on a centre and 1 point on a share nine times in ten, but another choice of orbitals often changes a share by 10 to 60% of itself, and typically moves a centre by 0.1 eV, or by 0.3 for an early metal's d and 0.7 for a metal's p."}, "notes": ["Our DFT code projects the states on free atoms' orbitals, made orthogonal by Löwdin's method, and our own script averages over energy, so counts and shares are approximate.", "A shell's centre is the mean energy of the middle 80% of its filled states, over all its element's atoms, and its marks are the means around their 10% and 90% points. Its count includes its share of the bonds, so a formally empty shell has one too.", "Energies are from the Fermi level, and states are counted down to −12 eV, or −17 for Se 4p. A shell may have gaps between its marks, so its centre is a mean and needn't be a level. Weight in a distant band can pull a mark far out, and the centre too.", "Densities of states are of both spins, and are converged to about 5%, except beside narrow peaks and in dips. Those at the Fermi level are averaged over about 0.1 eV, so beside a steep edge they take in its tail.", "The rest of the states lies in shells that aren't named, such as most elements' outer s, or in no orbital, as between the atoms. Most metals' empty p shells aren't projected on, so their neighbours' counts and shares take in part of that weight.", "These states are calculated without spin–orbit coupling, which would split Se 4p."], "structure": {"cell": {"a": 8.878, "c": 10.407}, "sites": [["Pd", "9d", 0.5, 0, 0.5], ["Se", "6c", 0, 0, 0.1126], ["Se", "18f", 0.0232, 0.264, 0.3718]], "relaxed_in": "r²SCAN", "starting_structure": "a calculated one, made by putting other elements into a structure from the Materials Project or the Crystallography Open Database and relaxing it with the learned potential PET-OMat"}, "values": {"filled_shells": {"Pd 4d": {"electrons_per_atom": 8.9, "centre_eV": -3.67, "lower_mark_eV": -5.5, "upper_mark_eV": -1.9}, "Se 4p": {"electrons_per_atom": 4.2, "centre_eV": -4.08, "lower_mark_eV": -6.9, "upper_mark_eV": -1.2}}, "states_at_the_fermi_level_per_eV_per_atom": 0.58, "mean_states_per_eV_per_atom_in_ranges_from_the_fermi_level": {"−1.5 to 0 eV": 0.39, "−0.3 to 0 eV": 0.46, "0 to 0.3 eV": 0.69, "0 to 1.5 eV": 0.48}, "shares_at_the_fermi_level_percent": {"Se 4p": 62, "Pd 4d": 32, "the rest": 6}, "states_at_the_fermi_level_per_eV_per_atom_of_its_element": {"Pd 4d": 0.68, "Se 4p": 0.5}}, "ground_state": {"method": "r²SCAN", "program": "our DFT code", "energy_above_hull_meV_per_atom": 32, "magnetic_order": "none"}, "notes_on_the_results": {"notes": ["Within 1.5 eV of the Fermi level the density of states, per eV and atom and averaged over about 0.1 eV, is highest (0.73) at +0.50 eV. It stays above half of that from −0.28 to +0.97 eV. Within 1.5 eV of the Fermi level it is lowest (0.14) at +1.45 eV."]}, "run_times": {"this_property": ["Our DFT code, r²SCAN single point with density of states (11 atoms, 6×6×6 k-mesh, 11×11×11 k-mesh for the density of states): 28 s on 16 vCPUs (AMD EPYC)."]}}